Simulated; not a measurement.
{"formula": "ZnSiP2", "space_group": "I-42d", "property": "the elastic constants, and the bulk, shear and Young's moduli, in a hybrid", "method": {"name": "small strains in a hybrid, starting from the crystal as relaxed in B3LYP", "program": "dft", "run_in": "B3LYP", "as_run": ["The DFT code strained the relaxed crystal in B3LYP. Its stresses are corrected for a coarse k-mesh by runs of r²SCAN."], "in_general": "The crystal is strained slightly along each independent direction, in the hybrid that relaxed it and its own magnetic order. Each cell's atoms are relaxed on a coarse k-mesh, and r²SCAN's change of stress on a fine one corrects for that, except in a magnetic or correlated insulator, or where a strain nearly closes r²SCAN's gap. The moduli are Hill's means at 0 K. The DFT code relaxes the crystal and each strained cell's atoms, and gives the stresses. Our own scripts combine them and fit the constants."}, "notes": ["The DFT code strained the relaxed crystal in B3LYP. Its stresses are corrected for a coarse k-mesh by runs of r²SCAN."], "structure": {"cell": {"a": 5.463, "c": 10.589}, "sites": [["Zn", "4a", 0, 0, 0], ["Si", "4b", 0, 0, 0.5], ["P", "8d", 0.2709, 0.25, 0.125]], "relaxed_in": "B3LYP", "starting_structure": "a calculated one from the Open Quantum Materials Database"}, "values": {"bulk_modulus_in_GPa": 83, "shear_modulus_in_GPa": 58, "Young's_modulus_in_GPa": 142}, "notes_on_the_results": {"notes": ["Elastic constants in GPa (atoms relaxed under strains of about 1%, x along a and y in the plane of a and b): C₁₁ = 139, C₁₂ = 51.3, C₁₃ = 57.2, C₃₃ = 137, C₄₄ = 74.5, C₆₆ = 71.2.", "A polycrystal, by Hill's mean: bulk modulus 82.8 GPa, shear modulus 58.3 GPa, Young's modulus 142 GPa, Poisson's ratio 0.21.", "Held at the hybrid's lattice and not its own, and with its atoms relaxed, r²SCAN gives a bulk modulus of 77.0 GPa and a shear modulus of 57.3 GPa."]}, "run_times": {"this_calculation": ["r²SCAN relaxation in a fixed cell for the elastic constants, 3 runs (8 atoms, 147 k-points): from 10 s (3 steps) to 17 s (4 steps) on 4 vCPUs (AMD EPYC), summing to 44 s.", "r²SCAN relaxation in a fixed cell for the elastic constants, 2 runs (8 atoms, 147 k-points, 5 steps): 9 to 11 s each on 16 vCPUs.", "B3LYP relaxation in a fixed cell for the elastic constants, 4 runs (8 atoms, 32 k-points): from 8 s (1 step) to 14 s (2 steps) on 16 vCPUs (Intel Xeon), summing to 42 s.", "r²SCAN single point for the elastic constants, 8 runs (8 atoms): from 4 s (32 k-points) to 8 s (147 k-points) on 4 vCPUs (AMD EPYC), summing to 45 s.", "Together these used 22 vCPU-minutes."]}}